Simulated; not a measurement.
{"fragment": "SiH3SiH2", "formula": "Si2H5", "covered_by": "Cl*, 8 in the cell, or 6.9 a nm²", "face": "NiSi(111)", "about": "Part of a network of reactions for the thermal atomic layer deposition of NiSi on itself. The slab was cut from the crystal at rev-vdW-DF2's lattice (a = 5.156, b = 3.364, c = 5.600 Å), and is 8.2 Å thick, with its lowest 57% of atoms held and Ni and Si outermost. In rev-vdW-DF2 it had the lowest surface energy, by only 1 to 3%, of 39 endings of 9 low-index faces that aren't polar, each in its smallest cell, at chemical potentials midway between those of the film's equilibria with its two neighbouring solids. In rev-vdW-DF2's tests of this slab with Cl, CO and an adatom, a finer k-mesh than the energies' moved an energy of adsorption by up to 0.01 eV (0.8%), a wider cell (where the site was the same) by 0.009 eV (0.7%), and more held layers by 0.03 eV (2.3%), where the percentages are of those energies' mean size.", "method": "Plane-wave PAW DFT in our DFT code. rev-vdW-DF2 made the structures and vibrations, from starts that learned potentials proposed, and r²SCAN+rVV10, optB88-vdW and RPBE are single points on those structures. optB88-vdW is close kin to rev-vdW-DF2, so their agreement shows little. RPBE has no dispersion, so it binds large fragments too weakly, to the slab and to each other. A star marks what is adsorbed. Energies are electronic, with no zero-point energy unless they say so. PET-MAD ran with D3 dispersion. The slab is Ni42Si48, with its lowest 51 atoms held, in a cell of 1.16 nm² by 25 Å, with a dipole correction. Its k-mesh is 2×2 shifted for structures and 3×3 shifted for energies, which are extrapolated from a Gaussian smearing of 0.2 eV. Each energy had a search for lower electronic states. rev-vdW-DF2's also tested for a magnet, and the other methods have spin only where it found one. In a bond or a structure the slab's atoms are marked (s) and the layer's (l), and z is from the slab's highest atom under the layer alone. Atoms count as bonded within 1.22 times the sum of their covalent radii plus 0.1 Å, and hollows of different stacking aren't told apart. Wavenumbers are with the slab held still, so by the reduced mass the stretch of a bond to one of its atoms is too low, by up to about half where that atom is much the lighter. The layer is held still too, so the stretch of a heavy atom's bond to one of its light atoms can be several times too low. The layer's copies are spectators, and whatever the equation names is added to them. Every structure has that same count, which stay whole on the slab but are arranged anew, and its energy is taken against the layer alone, as its own search arranged it, which needn't be the lowest way. What is added can squeeze the spectators into the rest of a small cell, which can cost more than on a wide face at this coverage. Only a metal atom that is added, bare or in a complex, may bond to spectators, and not if one of its ligands is their like. Any other bond to one counts as another species, and so as another step. Whether such a layer would form, or last at a process's temperature, isn't tested here.", "the_layer_alone_in_rev-vdW-DF2": {"copies_by_their_bonds": {"Cl to 1 Si": 6, "Cl to 1 Ni and 1 Si": 2}}, "known_errors": ["Against 9 binding energies of H, O and small molecules on Ru, Rh and Ir, derived from measurements, the mean absolute error was 0.33 eV (29% of the mean size) in rev-vdW-DF2, 0.49 (43%) in r²SCAN+rVV10, 0.33 (29%) in optB88-vdW and 0.29 (25%) in RPBE. In rev-vdW-DF2, all of them were too strong. RPBE's error is mostly that of NH₃ and two alkanes, which it binds too weakly or not at all. In rev-vdW-DF2, 7 differences between them of over 0.2 eV (0.61 on average) were 25% off, and 100% had the right sign. So rev-vdW-DF2 missed our pass mark (0.2 eV and 25%, with differences under 50% off and 85% right in sign). Trends between faces are barely tested. No measured case had a halogen, a precursor or a large ligand, or was on Mo or a compound.", "That check is of clean faces. Among spectators only two values were checked, water's binding among O on Ru and CO's barrier to burning among O on Rh (with 0.44 of a layer, against the measured 0.5), and the mean absolute error was 0.18 eV (20% of the mean size) in rev-vdW-DF2, 0.33 (37%) in r²SCAN+rVV10, 0.18 (21%) in optB88-vdW and 0.27 (30%) in RPBE. These are too few for a pass.", "A lower arrangement may exist. A fragment that is no step's reactant has seldom had such a start.", "Of 161 random states and tops on covered faces, a search twice as long from another seed found one lower by over 0.1 eV for 29 (18%), by 1.12 eV at most, and only a higher one for 25. It found one for 1 of the 2 that had none.", "In 14 random cases with no spin in the narrower cells, VASP's r²SCAN+rVV10 gave the saddles' heights over their two ends within 0.008 eV of this program's on average (1.0% of their mean size), and 0.04 eV at worst."], "search": "The learned potential PET-MAD relaxed 62 starts, and then 32 changes to the lowest. Some were set aside, as it bonded to a spectator (10 starts); a spectator rose out of contact with the slab (4 starts); it broke up (2 starts). Another learned potential relaxed the lowest again. DFT relaxed 5 of the proposed structures.", "reaction": "2 SiH4(g) → SiH3SiH2* + 1.5 H2(g)", "its_energy_eV": {"covered": {"rev-vdW-DF2": -0.64, "r²SCAN+rVV10": -0.75, "optB88-vdW": -0.58, "RPBE": 0.44, "range": "1.19 eV, 198% of their mean size (0.17 eV without RPBE)", "signs": "differ, but only by RPBE's"}, "clean": {"rev-vdW-DF2": -0.99, "r²SCAN+rVV10": -1.07, "optB88-vdW": -1.01, "RPBE": -0.38}}, "rise_from_the_clean_face_eV": {"rev-vdW-DF2": 0.35, "r²SCAN+rVV10": 0.32, "optB88-vdW": 0.43, "RPBE": 0.82, "range": "0.50 eV, 104% of their mean size (0.11 eV without RPBE)", "signs": "agree"}, "in_rev-vdW-DF2": {"bonded": "Si to 1 Ni and 1 Si; H to 1 Ni", "bonded_on_the_clean_face": "Si to 1 Si", "bonds_to_the_slab_Å": {"Si1–Si(s)": [2.35], "Si1–Ni(s)": [2.41], "H2–Ni(s)": [1.62]}, "own_bonds_Å": {"Si1–H2": 1.61, "Si1–H3": 1.5, "Si1–Si4": 2.35, "Si4–H5": 1.49, "Si4–H6": 1.49, "Si4–H7": 1.49}, "bader_charge_e": 0.21, "bader_charges_e": {"Si1": 1.09, "H2": -0.5, "H3": -0.62, "Si4": 2.13, "H5": -0.63, "H6": -0.63, "H7": -0.63}, "work_function_eV": {"the_layer_alone": 5.57, "with_it": 5.27}, "wavenumbers_cm-1": "65 79 114 174 198 261 433 470 481 528 691 738 819 900 912 1339 1567 2118 2151 2168 2205", "to_the_nearest_spectators_Å": ["H2–Cl(l) 2.60", "H2–Cl(l) 2.75", "H3–Cl(l) 2.85"], "structure_Å": "Si1 0.00 0.00 1.66; H2 -1.47 0.59 1.36; H3 0.86 1.19 1.94; Si4 -0.61 -1.12 3.64; H5 -1.35 -2.36 3.33; H6 0.65 -1.42 4.39; H7 -1.46 -0.18 4.44; Si(s) 0.18 -1.23 -0.33; Ni(s) -1.33 0.57 -0.26; Cl(l) -2.15 2.99 2.09; Cl(l) -4.01 -0.26 1.97; Cl(l) 3.13 2.92 1.96"}, "run_times": ["a search for a fragment's layers with the learned potential PET-MAD (106 atoms): 2,197 s on 16 vCPUs (AMD EPYC).", "anneals by molecular dynamics, and relaxations with a learned potential, and not DFT (98 atoms): 112 s on one shared H100.", "relaxations with a learned potential, and not DFT, 2 runs (98 to 105 atoms): 1 to 2 s each on one shared H100.", "rev-vdW-DF2 relaxation of a slab in our DFT code, 10 runs (98 to 105 atoms): 70 to 318 s each on 16 vCPUs (AMD EPYC, Intel Xeon).", "rev-vdW-DF2 single point on a slab in our DFT code, with a search for lower electronic states, 3 runs (98 to 105 atoms): 60 to 374 s each on 16 vCPUs (AMD EPYC, Intel Xeon).", "a search for a fragment's poses with the learned potential PET-MAD (97 atoms): 269 s on 16 vCPUs (AMD EPYC).", "a search for a fragment's poses among spectators with the learned potential PET-MAD (105 atoms): 351 s on 16 vCPUs (AMD EPYC).", "r²SCAN+rVV10 single point on a slab in our DFT code, with a search for lower electronic states, 2 runs (98 to 105 atoms): 157 to 278 s each on 16 vCPUs (AMD EPYC).", "optB88-vdW single point on a slab in our DFT code, with a search for lower electronic states, 2 runs (98 to 105 atoms): 72 to 86 s each on 16 vCPUs (AMD EPYC, Intel Xeon).", "RPBE single point on a slab in our DFT code, with a search for lower electronic states, 2 runs (98 to 105 atoms): 53 to 58 s each on 16 vCPUs (AMD EPYC, Intel Xeon).", "rev-vdW-DF2 force constants of an adsorbate by finite differences in our DFT code, 2 runs (105 atoms): 262 to 482 s each on 16 vCPUs (AMD EPYC)."]}